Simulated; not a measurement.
{"formula": "CaYMo2O6", "space_group": "Pm", "property": "magnetic ground state among collinear orders", "method": {"name": "r²SCAN+U (U = 2.7 eV on Mo)", "program": "dft", "known_error": "On oxides and halides with a U in our tests, it told rightly whether a magnet has a net moment or is an antiferromagnet in 158 of 184, missed measured ordered moments by 0.3 μB on average, and gave an order to 10 of 11 that really have none. Its competing phases and elements may have used any of our builds. Put on one zero, their energies agreed within 0.13 meV per atom in nine of ten, but about one magnetic run in fifty ended in another state."}, "notes": ["The moments are spins alone, and a site's is that within a sphere whose radius is about 0.4 of its atom's shortest bond. That holds only a third to three quarters of a 4d or 5d ion's spin.", "A label such as Mo1 counts that element's sites, in the structure's order.", "The gap in r²SCAN+U may be too narrow, but a U on Mo or W can also open a gap in a crystal that is really a metal.", "With a U, an order of the d orbitals can distort a crystal far more than it really does."], "caution": "Some of these results are doubtful; see the notes after them.", "values": {"magnetic_order": "antiferromagnetic", "kind_of_order_is_decided_in_this_method": true, "net_moment_μB_per_formula_unit": 0.0, "site_moments_μB": {"Mo1": [1.65, -1.65], "Mo2": [1.1, -1.1]}, "list_of_orders_from_another_structure_or_filling": [{"order": "spins opposed in none of the Mo–Mo pairs at 3.92 Å, half at 3.95 Å and none at 5.73 Å", "energy_meV_per_magnetic_atom": -2.1}, {"order": "parallel spins", "energy_meV_per_magnetic_atom": 0}, {"order": "spins opposed in half of the Mo–Mo pairs at 3.92 Å, 1/4 at 3.95 Å and all at 5.73 Å", "energy_meV_per_magnetic_atom": 2.9}, {"order": "the ground state's order (spins opposed in half of the Mo–Mo pairs at 3.92 Å, 3/4 at 3.95 Å and none at 5.73 Å)", "energy_meV_per_magnetic_atom": 13.8}, {"order": "spins opposed in all of the Mo–Mo pairs at 3.92 Å, all at 3.95 Å and none at 5.73 Å", "energy_meV_per_magnetic_atom": 108}]}, "structure": {"cell": {"a": 5.418, "b": 7.955, "c": 5.687, "beta": 90.24}, "sites": [["Ca", "1a", 0, 0, 0], ["Ca", "1b", 0.4931, 0.5, 0.3889], ["Y", "1a", 0.4616, 0, 0.5109], ["Y", "1b", 0.9684, 0.5, 0.8826], ["Mo", "2c", 0.4854, 0.2487, 0.949], ["Mo", "2c", 0.9805, 0.2505, 0.4428], ["O", "1a", 0.5961, 0, 0.8878], ["O", "1a", 0.8537, 0, 0.3949], ["O", "1b", 0.0931, 0.5, 0.5018], ["O", "1b", 0.3596, 0.5, 0.9956], ["O", "2c", 0.1789, 0.1897, 0.7335], ["O", "2c", 0.2909, 0.1891, 0.2611], ["O", "2c", 0.6964, 0.3131, 0.649], ["O", "2c", 0.8063, 0.3132, 0.1453]], "relaxed_in": "r²SCAN+U (U = 2.7 eV on Mo)", "starting_structure": "a guess, made by putting other elements into another crystal's structure, and relaxing or resizing it with learned potentials"}, "ground_state": {"method": "r²SCAN+U", "program": "dft", "energy_above_hull_meV_per_atom": 9}, "notes_on_the_results": {"notes": ["By their coarse meshes of k-points, the list's energies can be several meV off.", "The runs in the list of orders had another structure, spin state or filling of the orbitals than the ground state, so their energies don't measure the coupling of its spins.", "The crystal's relaxation began in space group Pmn2_1 with 20 atoms in the primitive cell, and didn't keep that symmetry.", "Spins are parallel out to 3.88 Å, and opposed in all of the Mo1–Mo2 pairs at 3.93 Å and in none at 3.94 Å. The spins form (120) layers 1.6 Å apart, two up and two down. The pairs that O bridges at over 140° are Mo–O–Mo at 3.88 Å (140°), all parallel; Mo–O–Mo at 3.93 Å (142°), all opposed; and Mo–O–Mo at 3.96 Å (141 to 146°), 2/3 opposed.", "This is the lowest state found from 15 collinear starts. The list's distances and energies, per Mo, are from rougher runs with fewer k-points, on the structure to which parallel spins first relaxed. With the two compared states relaxed and with the full k-points, this state lies 23 meV per Mo below parallel spins. The order that is lowest in the list ends 9.9 meV per Mo above this one. The list leaves out further states, from +16.1 up. In the list, the states at −2.1, 0, +2.9 and +108 are metals.", "This order ends lower than in the list, after a relaxation that shifts atoms by up to 0.07 Å.", "Parallel spins gain 52 meV per Mo by a distortion that changes the crystal's symmetry, to which an opposed order led, and the comparison allows for that.", "The electrons with a U may settle in several states, and this is the lowest that a search found in this cell. The orbitals with a U have less symmetry than the starting structure, and the atoms were free to follow."]}}